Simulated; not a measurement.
{"formula": "PtSbTe", "space_group": "Pmn2_1", "property": "optical response and colour of a metal", "method": {"name": "r²SCAN+rVV10", "program": "dft", "known_error": "In our tests on 21 metals, its reflectance near 633 nm missed the measured one by 4 percentage points in the median, but by 19 to 28 in copper, TiN and AuAl₂, and in an earlier test by 38 in VN."}, "notes": ["The spectrum is that of independent particles, without local fields or spin–orbit coupling. The free electrons' damping isn't calculated, but taken as 0.1 eV. The transitions between bands are smeared by 0.1 eV, and their lifetimes, which would smooth peaks and dips, are left out.", "A reflectance is a flat surface's at normal incidence, and the colour is that of its mirror reflection in daylight. They and ε are means over polarisations. The film is free-standing and has that mean ε, and the sunlight is AM1.5G. The sphere is far smaller than the wavelength, and a value for a range is a mean over photon energy. The dip is the lowest clear local minimum from 390 to 750 nm, and its place is only rough.", "The lowest plasmon is taken as the first energy at which ε₁ rises through zero with an ε₂ under 2, or under 5 if that zero is sharp. The strongest peak of energy loss can lie far higher. Over 8 eV ε₁ often grazes zero, so the plasmon can be many eV wide, and another zero could have counted. Its energy hasn't been tested against measurement."], "caution": "The crystal's structure or ground state is in some doubt; see the notes after the results.", "values": {"unscreened_plasma_energy_of_free_electrons_eV": 4.46, "least_unscreened_plasma_energy_over_polarisations_eV": 4.24, "polarisation_of_plasmon_and_onset": "along c", "lowest_plasmon_eV": 17.05, "interband_onset_eV": null, "reflectance_percent": {"450 nm": 51, "550 nm": 48, "633 nm": 46, "650 nm": 45}, "permittivity_at_633_nm": {"ε1": 10, "ε2": 17}, "dip_in_reflectance": {"wavelength_nm": 730, "reflectance_percent": 42}, "interband_ε2": {"0.5 eV": 52, "0.75 eV": 25, "1 eV": 18, "1.25 eV": 13, "1.5 eV": 14, "2 eV": 18, "3 eV": 22, "5 eV": 8.5}, "colour_CIELAB": {"L*": 75, "a*": 0, "b*": -4, "C*": 4}, "sunlight_absorbed_by_an_opaque_piece_percent": 48, "daylight_through_a_10_nm_film_percent": 23, "width_of_hyperbolic_range_eV": 0.0, "absorption_of_a_small_sphere_in_water_um2_per_um3": {"400 to 700 nm": 11, "700 to 1350 nm": 7.7}, "mean_interband_ε2_from_800_to_2500_nm": 21}, "structure": {"cell": {"a": 4.159, "b": 5.464, "c": 6.536}, "sites": [["Pt", "2a", 0, 0.2373, 0], ["Sb", "2a", 0, 0.0308, 0.3692], ["Te", "2a", 0, 0.4639, 0.6297]], "relaxed_in": "r²SCAN+rVV10", "starting_structure": "a calculated one from the Alexandria database"}, "ground_state": {"method": "r²SCAN+rVV10", "program": "dft", "energy_above_hull_meV_per_atom": 70, "magnetic_order": "none"}, "notes_on_the_results": {"notes": ["The free electrons' plasma energy is 4.46 eV (4.2 along a, 4.3 along b and 4.8 along c). The plasmon is given for light polarised along c, where the crystal conducts best. That polarisation's ε₁ first rises through zero at 1.35 eV, but with an ε₂ of 11 that is too damped to count as a plasmon. The lowest zero that is sharp, or has little loss, is the plasmon at 17.05 eV.", "Up to 8 eV, the mean ε₂ of the transitions between bands has local peaks of 53 at 0.5 eV and 22 at 2.9 eV. For light polarised along c, the ε₂ of the transitions between bands is already over 1 at 0.3 eV, the lowest energy that is looked at, so no onset is given. A clear window, in which it stays under 1 just above the plasmon, is looked for only where the plasmon lies under 5 eV.", "At 633 nm, by axis, ε is 9.7 + 18i along a, 9.7 + 22i along b and 11 + 12i along c. Depending on the polarisation, it reflects 47% along a, 50% along b and 40% along c, a contrast of 10 points.", "Between 0.5 and 5 eV, a small sphere of it in water absorbs with its most prominent peak at 1.28 eV, where its cross-section for each volume is 9.7 μm² per μm³ and ε is −2.5 + 12i for the polarisation that absorbs most. By 5 eV that cross-section has risen further, to 59. The sphere's plasmon needs ε₁ near −3.5 and a small ε₂.", "From 3.65 eV to 4.26 eV, ε₁ is negative for one polarisation and positive for another, and that is the widest of several such stretches. But to count as hyperbolic it has to be larger in size than ε₂ in both, and no such range is 0.05 eV wide. Within that stretch it comes nearest at 3.92 eV, where ε is 0.84 + 9.8i along a, −4.2 + 12i along b and −2.2 + 11i along c.", "The remaining notes are on the crystal's structure and ground state.", "Another structure of this formula, one from the Materials Project in space group P2_13, lies 21 meV per atom below the crystal."]}, "run_times": {"this_property": ["r²SCAN+rVV10 single point with independent-particle optics (6 atoms, 400 k-points, 200-point k-mesh for the optics, 102 bands, k·p interpolation between the k-points): 75 s on 4 vCPUs (AMD EPYC)."]}}